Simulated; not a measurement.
{"formula": "Hf2V3Al", "space_group": "R-3m", "property": "altermagnetism and spin splitting", "method": {"name": "r²SCAN", "program": "dft", "known_error": "Its classing of a given order agreed with a second analysis for all 137 antiferromagnets in our tests, so it is as sure as the calculated order and structure."}, "notes": ["The values leave out spin–orbit coupling.", "The remaining notes are on the crystal's structure and ground state.", "r²SCAN can give a metal moments that are too large, or that the real one lacks, and can choose the wrong order."], "caution": "The crystal's structure or ground state is in some doubt; see the notes after the results.", "values": {"is_altermagnet": false, "largest_spin_moment_within_a_sphere_μB": 1.2}, "structure": {"cell": {"a": 5.156, "c": 13.288}, "sites": [["Hf", "6c", 0, 0, 0.378], ["V", "9d", 0.5, 0, 0.5], ["Al", "3a", 0, 0, 0]], "relaxed_in": "r²SCAN", "starting_structure": "a calculated one from the Alexandria database"}, "ground_state": {"method": "r²SCAN", "program": "dft", "energy_above_hull_meV_per_atom": 48, "magnetic_order": "antiferromagnetic"}, "notes_on_the_results": {"notes": ["In the calculated order, spins are opposed in 2/3 of the V–V pairs at 2.58 Å. The real crystal's pattern can be another.", "It isn't an altermagnet, since a translation takes one spin's atoms to the other's, which makes the two spins' bands the same at every k-point. None of the orders that were searched is one.", "The remaining notes are on the crystal's structure and ground state.", "In its magnetic order, a distortion strains the crystal by up to 1.5% and shifts atoms by up to 0.09 Å, which is averaged out in the structure that is given."]}}